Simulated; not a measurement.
{"formula": "FeNi4Pt4", "space_group": "I4/mmm", "property": "plasma frequency and Fermi velocity", "method": {"name": "r²SCAN", "program": "The DFT code and BoltzTraP2 26.3.1", "known_error": "In our tests on 28 metals, its plasma frequencies missed the measured ones by 13% in the median and were mostly too high, most of all in the magnets Fe and FeSn, at 1.7 and 2.6 times the measured."}, "notes": ["BoltzTraP2 interpolated the bands from 210 irreducible k-points. The sums over the Fermi surface are at 300 K, without spin–orbit coupling. The plasma frequency is Drude's, unscreened. All electrons are taken to have one mean free path λ, which isn't calculated. Correlations that make electrons heavier are left out.", "These are the figures of the magnetic order that is given, and can change much with that order.", "The remaining notes are on the crystal's structure and ground state.", "r²SCAN can give a metal moments that are too large, or that the real one lacks, and can choose the wrong order."], "values": {"plasma_frequency_eV": 5.8, "rms_fermi_velocity_1e5_m_per_s": 5.58, "resistivity_times_mean_free_path_1e-16_ohm_m2": 9.57, "lowest_plasma_frequency_eV": 5.67, "highest_plasma_frequency_eV": 5.86, "resistivity_times_mean_free_path_along_best_axis_1e-16_ohm_m2": 9.57, "resistivity_times_mean_free_path_along_worst_axis_1e-16_ohm_m2": 9.57, "spin_polarisation_of_current_percent": 40}, "structure": {"cell": {"a": 7.868, "c": 3.775}, "sites": [["Fe", "2a", 0, 0, 0], ["Ni", "8h", 0.3389, 0.3389, 0], ["Pt", "8i", 0.3198, 0, 0]], "relaxed_in": "r²SCAN", "starting_structure": "a calculated one from the Alexandria database"}, "ground_state": {"method": "r²SCAN", "program": "dft", "energy_above_hull_meV_per_atom": 0, "magnetic_order": "ferromagnetic"}, "notes_on_the_results": {"notes": ["The plasma frequency is 5.86 eV in the ab plane and 5.67 along c, with a root mean square of 5.80.", "The mean plasma frequency is 4.86 eV for the majority spin and 3.16 eV for the minority spin, which add in squares. In these sums the two spins have 0.15 and 0.39 states per eV and atom, with root-mean-square velocities of 8.94 and 3.58 × 10⁵ m/s. With one relaxation time, the current's spin polarisation is 40%, in favour of the majority spin."]}, "run_times": {"this_property": ["r²SCAN single point with band energies, 3 runs (9 atoms, 1,029 k-points, spin-polarised): from 15 s (bands at 78 k-points) to 29 s (bands at 320 k-points) on 16 vCPUs (AMD EPYC), summing to 67 s.", "BoltzTraP2, band interpolation and Boltzmann transport, 2 runs (9 atoms): 33 s (15 bands, 78 irreducible k-points) and 36 s (16 bands, 210 irreducible k-points) on 4 vCPUs (AMD EPYC).", "Together these used 22 vCPU-minutes."]}}